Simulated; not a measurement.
{"subject": "Segregation of P in place of Si to the coincidence interface of Si-terminated CoSi2(111) with Ta-terminated WC-type TaN(0001)", "series": ["Guests in place of Si at the coincidence interface of Si-terminated CoSi2(111) with Ta-terminated WC-type TaN(0001), in which the guest changes", "P in place of Si at the interfaces of CoSi2 (fluorite), in which the other material or the faces that meet changes"], "method": "Plane-wave PAW r²SCAN, at a cutoff of 510 eV, with no spin–orbit coupling, zero-point energy or entropy. The periodic cell has 189 sites and one guest for every 0.86 nm² of the interface, 9.9 Å from its images. Its size is fixed, and its second interface, whose atoms are held, is 15.5 Å away across the CoSi2. The learned potential PET-MAD proposed forms at the interface from 78 starts. r²SCAN relaxed 6 of those forms, mostly the likeliest to be lowest. The perfect crystal, in a cell of 96 sites, was searched likewise. Throughout, the perfect crystal included, the guest replaces one Si atom. It may prefer another sort of site, which isn't compared here. A guest beside a vacancy wasn't tried, and a large one may lie lower there. Nor was it tried on the sites of the TaN or inside that, where it may lie lower. Relaxations ran to 0.015 eV/Å, looser than the program's default, on 4 k-points with a Gaussian smearing of 0.25 eV. Each energy is a single point on 24 k-points, at a smearing of 0.15 eV, with a search for lower electronic states, extrapolated to no smearing. In those the program solves a few k-points and interpolates to the rest, which isn't its default, and the search's trials take a coarser mesh. The other cells' meshes are about as dense. The other methods are such single points on r²SCAN's lowest structures, scaled to their own volume of CoSi2: PBEsol (480 eV, lengths × 0.9993) and RPBE (480 eV, lengths × 1.0144). Neighbours are an element's atoms up to 1.25 times as far as its nearest. A segregation energy is a form's energy less that of the guest's lowest form in the perfect crystal, so a negative one means that the interface binds it. Whether the guest would dissolve or precipitate isn't tested.", "known_errors": "In our tests on 6 cases at interfaces, twice the area moved the lowest segregation energy by 0.04 eV on average (8% of the mean size, and at most 0.11 eV), and the change in the work of separation by 0.07 eV on average (8% of the mean size, and at most 0.18 eV). Harder searches on other potentials found a form over 0.05 eV lower, in the bulk or at the interface, in none of 20 random cases, and on the faces in 4 of 20. None of those tests had a compound wire or SiO2. ", "lab_check": "Too few measurements could be compared to pass or fail our segregation energies at interfaces. Against the only one, a loosely measured enthalpy at Al's interface with Al₂O₃, r²SCAN bound the guest too weakly, by 57% of the measured size.", "clean_interface": {"method": "r²SCAN", "surface_cells_of_wire_and_partner": [7, 12], "angle_between_their_shortest_lattice_vectors_deg": 10.9, "wire_strain_percent": 0, "partner_principal_strains_percent": [-2.2, -2.2], "wire_thickness_A": 15.5, "partner_thickness_A": 11.0, "wire_atoms_in_a_full_layer": 21, "wire_atoms_added_at_the_interface": 0, "wires_outer_layers": [{"atoms": 21, "spacing_from_the_partners_first_layer_A": 2.78}], "pairs_across_the_interface": {"Co-N": {"shortest_A": 3.96}, "Co-Ta": {"shortest_A": 2.75, "within_3.55_A": {"pairs_per_nm2": 21.0, "mean_A": 3.06}}, "Si-N": {"shortest_A": 3.57}, "Si-Ta": {"shortest_A": 2.42, "within_3.37_A": {"pairs_per_nm2": 25.7, "mean_A": 2.79}}}, "a_layer_of_the_wire": "It has 3 planes, over which its values are means. The outermost plane is 2.15 Å from the partner's first layer.", "work_of_separation_J_m2": 3.88, "work_of_parting_one_layer_within_the_wire_J_m2": 2.96, "found_by": "learned potentials' searches over translations and the number of the wire's formula units, with the lowest forms relaxed in r²SCAN. The orientation and termination were chosen, and the interface was kept sharp."}, "in_the_perfect_crystal": [{"form": "in place of Si", "r²SCAN": {"site_without_the_guest": {"neighbours": "4 Co at a mean 2.30 Å and 6 Si at a mean 2.66 Å", "Voronoi_volume_A3": 13.5}, "guest_to_neighbours_A": {"Co": [2.23, 2.23, 2.24, 2.24], "Si": [2.69, 2.69, 2.69, 2.7, 2.7, 2.7]}, "guest_Voronoi_volume_A3": 13.3, "largest_move_of_the_host_A": 0.07, "guest_Bader_charge_e": -0.36}}], "at_the_interface": [{"form": "in place of Si, 1.2 Å from the plane", "such_places_per_nm2": 1.17, "r²SCAN": {"site_without_the_guest": {"neighbours": "3 Co at a mean 2.23 Å, 3 Si at a mean 2.53 Å and 1 Ta at a mean 2.42 Å", "Voronoi_volume_A3": 13.6}, "guest_to_neighbours_A": {"Co": [2.12, 2.2, 2.22], "Ta": [2.36], "Si": [2.43, 2.48, 2.67]}, "guest_Voronoi_volume_A3": 13.3, "largest_move_of_the_host_A": 0.14, "guest_Bader_charge_e": -0.75, "segregation_energy_eV": -0.58}}, {"form": "in place of Si, 1.0 Å from the plane (the roomiest site)", "such_places_per_nm2": 1.17, "r²SCAN": {"site_without_the_guest": {"neighbours": "3 Co at a mean 2.28 Å, 3 Si at a mean 2.64 Å and 3 Ta at a mean 2.70 Å", "Voronoi_volume_A3": 14.0}, "guest_to_neighbours_A": {"Co": [2.18, 2.24, 2.3], "Ta": [2.49, 2.67, 2.68], "Si": [2.65, 2.8, 2.82]}, "guest_Voronoi_volume_A3": 13.7, "largest_move_of_the_host_A": 0.1, "guest_Bader_charge_e": -0.84, "segregation_energy_eV": -0.55}}, {"form": "in place of Si, 1.0 Å from the plane", "such_places_per_nm2": 1.17, "r²SCAN": {"site_without_the_guest": {"neighbours": "3 Co at a mean 2.28 Å, 3 Ta at a mean 2.74 Å and 3 Si at a mean 2.61 Å", "Voronoi_volume_A3": 13.8}, "guest_to_neighbours_A": {"Co": [2.17, 2.22, 2.34], "Ta": [2.46, 2.62, 2.85], "Si": [2.64, 2.68, 2.85]}, "guest_Voronoi_volume_A3": 13.6, "largest_move_of_the_host_A": 0.15, "guest_Bader_charge_e": -0.82, "segregation_energy_eV": -0.47}}, {"form": "in place of Si, 1.0 Å from the plane", "such_places_per_nm2": 1.17, "r²SCAN": {"site_without_the_guest": {"neighbours": "3 Co at a mean 2.28 Å, 3 Si at a mean 2.62 Å and 3 Ta at a mean 2.72 Å", "Voronoi_volume_A3": 13.7}, "guest_to_neighbours_A": {"Co": [2.15, 2.22, 2.34], "Ta": [2.43, 2.75, 2.76], "Si": [2.51, 2.76, 2.87]}, "guest_Voronoi_volume_A3": 13.5, "largest_move_of_the_host_A": 0.07, "guest_Bader_charge_e": -0.84, "segregation_energy_eV": -0.47}}, {"form": "in place of Si, 1.0 Å from the plane", "such_places_per_nm2": 1.17, "r²SCAN": {"site_without_the_guest": {"neighbours": "3 Co at a mean 2.23 Å, 3 Si at a mean 2.59 Å and 3 Ta at a mean 2.76 Å", "Voronoi_volume_A3": 13.0}, "guest_to_neighbours_A": {"Co": [2.13, 2.19, 2.22], "Ta": [2.41, 2.69], "Si": [2.47, 2.7, 2.83]}, "guest_Voronoi_volume_A3": 12.8, "largest_move_of_the_host_A": 0.13, "guest_Bader_charge_e": -0.88, "segregation_energy_eV": -0.37}}, {"form": "in place of Si, 1.1 Å from the plane (the tightest site)", "such_places_per_nm2": 1.17, "r²SCAN": {"site_without_the_guest": {"neighbours": "3 Co at a mean 2.20 Å, 3 Si at a mean 2.57 Å and 3 Ta at a mean 2.72 Å", "Voronoi_volume_A3": 12.6}, "guest_to_neighbours_A": {"Co": [2.1, 2.17, 2.21], "Ta": [2.43, 2.79, 2.83], "Si": [2.48, 2.64, 2.8]}, "guest_Voronoi_volume_A3": 12.4, "largest_move_of_the_host_A": 0.15, "guest_Bader_charge_e": -0.89, "segregation_energy_eV": -0.28}}], "lowest_form": {"segregation_energy_eV": {"r²SCAN": -0.58, "PBEsol": -0.56, "RPBE": -0.54}, "agreement": "The methods agree on the sign. In r²SCAN, PBEsol and RPBE the interface binds the guest. They span 0.04 eV, or 7% of the largest."}, "cohesion": {"method": "The cell is parted between its two materials by 13 Å of vacuum, with a dipole correction, and relaxed. The change in the work of separation is the guest's energy on the faces less that in its lowest form at the interface (Rice and Wang's measure), so a positive one strengthens it and a negative one embrittles it. This is ideal brittle parting, with no plasticity, and it matters only as far as the guest gathers there. r²SCAN relaxed 4 of the potential's forms on the faces. The two materials stay joined at the cell's second interface.", "lab_check": "This sort missed its lab check, of the sign of a guest's effect on adhesion. With the guest in the lowest form that counted on either face, r²SCAN (in some cases r²SCAN+rVV10) had the right sign in 12 of 13 cases where it lowers a measured adhesion, and in 6 of 11 where it raises one (3 of 11 before we found values on oxides' faces unsound, and stopped counting them). With the guest kept on the wire's face those were 9 of 13 and 9 of 11. Most of the measurements are loose, and a bare face can be far more reactive than a real one.", "with_the_guest_on_the_face_of_the_wire": {"form": "in place of Si, in the outermost plane of the face of CoSi2", "r²SCAN": {"site_without_the_guest": {"neighbours": "3 Co at a mean 2.27 Å and 3 Si at a mean 2.59 Å"}, "guest_to_neighbours_A": {"Co": [2.21, 2.22, 2.22], "Si": [2.62, 2.62, 2.62]}, "largest_move_of_the_host_A": 0.05, "guest_Bader_charge_e": -0.36, "change_in_work_function_eV": 0.02, "segregation_energy_eV": -0.87}, "change_in_work_of_separation_eV_per_guest": {"r²SCAN": -0.29, "PBEsol": -0.23, "RPBE": -0.3}, "at_this_coverage": {"r²SCAN": {"J_m2": -0.05, "percent_of_the_clean_work": -1.4}}, "agreement": "The methods agree on the sign. In r²SCAN, PBEsol and RPBE it lowers the work of this parting, which isn't the easiest. They span 0.07 eV, or 23% of the largest."}, "with_the_guest_on_the_face_of_the_other_material": {"form": "1.8 Å beyond the outermost plane of the face of TaN, with one Si site left empty on the other face", "r²SCAN": {"site_without_the_guest": {"neighbours": "3 Co at a mean 2.27 Å and 3 Si at a mean 2.59 Å"}, "guest_to_neighbours_A": {"Ta": [2.49, 2.49, 2.49], "N": [3.28]}, "largest_move_of_the_host_A": 0.06, "guest_Bader_charge_e": -1.05, "change_in_work_function_eV": 0.09, "segregation_energy_eV": -0.99}, "change_in_work_of_separation_eV_per_guest": {"r²SCAN": -0.41, "PBEsol": -0.06, "RPBE": -0.68}, "at_this_coverage": {"r²SCAN": {"J_m2": -0.08, "percent_of_the_clean_work": -2.0}}, "agreement": "The methods agree on the sign. In r²SCAN, PBEsol and RPBE it lowers the work of separation of the interface. They span 0.62 eV, or 91% of the largest."}, "notes_on_the_results": {"doubts": ["The clean CoSi2 parts more easily within itself, so this isn't where the joint would break, and its own atoms may also gain by staying on the other face."]}}, "structure": {"about": "The lowest form at the interface, relaxed in r²SCAN, in Å, from the guest outwards. The interface is normal to z.", "cell": [[9.396, 3.255, 0.0], [-7.517, 6.51, 0.0], [-0.164, 0.915, 26.537]], "atoms": "P 0.00 0.00 0.00; Co 1.79 1.02 -0.51; Co -0.16 -2.16 -0.38; Co -2.01 0.91 -0.17; Ta -0.33 -0.19 2.33; Si -0.15 2.08 -1.25; Si 1.76 -1.18 -1.29; Si -2.05 -1.17 -1.25; Ta 1.60 1.93 2.33; Ta 2.50 -0.74 2.27; Si 1.77 1.01 -2.81; Si -2.02 1.00 -2.70; Si -0.15 -2.23 -2.75; Ta -1.17 2.49 2.33; Si 3.67 0.01 0.11; Si 1.84 3.26 0.18; Ta 0.58 -2.88 2.35; Si -2.18 3.15 0.14; Si 1.73 -3.46 0.17; Ta -3.05 0.40 2.39; Ta -2.18 -2.31 2.34; Si -1.90 -3.49 0.17; Co -0.15 2.08 -3.49; N 0.04 1.43 3.82; Co 1.75 -1.17 -3.53; Si -4.11 -0.10 0.19; N 0.95 -1.28 3.80; Co -0.24 4.15 -0.27; Co 3.57 -2.19 -0.27; Co -2.03 -1.15 -3.50; Si -0.14 -0.08 -4.30; N -1.86 -0.72 3.84; Si 3.66 2.07 -1.33; Co -3.79 -2.32 -0.24; Si -3.90 2.08 -1.27; Si -0.17 -4.41 -1.29; N 2.85 0.88 3.77; Si -0.15 4.25 -2.73; Si 3.62 -2.24 -2.73; N -2.78 2.01 3.80; Ta 4.44 1.46 2.27; N -0.94 -3.45 3.78; Ta 0.65 4.67 2.28; Si -3.88 -2.26 -2.72; Ta -0.29 -0.19 5.25; Co 3.66 2.07 -3.58; N 1.91 3.60 3.74; Ta -4.04 3.11 2.25; N 3.79 -1.81 3.70; Si 1.73 3.17 -4.31; Co -3.86 2.12 -3.52; Si 3.63 -0.10 -4.32; Co -0.18 -4.40 -3.54; N -0.91 4.16 3.72; Si 1.74 -3.33 -4.31; Si -1.99 3.20 -4.32; Si 5.50 -1.18 -1.23; Si -2.04 -3.31 -4.31; Si -3.88 -0.05 -4.33; Ta 1.59 1.98 5.23; Ta 2.53 -0.73 5.20; Ta 5.36 -1.26 2.07; Co -5.80 1.01 -0.73; Ta -1.23 2.53 5.22; N -4.67 -0.18 3.75; Ta 0.65 -2.91 5.21; Ta -3.12 0.36 5.23; Ta -2.18 -2.36 5.22; Si -0.14 2.11 -5.82; Si 1.75 -1.14 -5.84; Si -2.01 -1.14 -5.83; Ta -5.91 0.92 2.19; Si -5.78 1.01 -2.94; Co -0.13 -0.06 -6.60; Co 5.50 -1.16 -3.49; N 5.65 0.36 3.72; N 0.03 1.44 6.69; N 0.97 -1.28 6.67; Ta 4.40 1.44 5.20; N -1.85 -0.73 6.67; Ta 0.65 4.69 5.20; N -5.61 2.54 3.73; Si 3.62 2.11 -5.87; Ta -4.05 3.07 5.19; N 2.84 0.90 6.68; Si -0.14 -4.39 -5.85; Si -3.89 2.12 -5.84; N -2.80 1.99 6.67; Co 1.73 3.20 -6.60; Ta 5.34 -1.27 5.16; Co 3.63 -0.06 -6.61; N -0.92 -3.45 6.66; Co 1.74 -3.32 -6.60; Co -2.01 3.20 -6.60; Co -2.02 -3.30 -6.60; Si 1.74 1.03 -7.38; Co -3.89 -0.05 -6.62; Si -2.01 1.03 -7.36; Si -0.14 -2.22 -7.38; N 1.90 3.60 6.67; N 3.78 -1.82 6.65; N -0.92 4.15 6.65; Ta -5.93 0.90 5.19; Si 5.51 -1.14 -5.82; Ta -0.28 -0.19 8.13; N -4.68 -0.19 6.66; Si 3.63 -2.22 -7.36; Ta 2.53 -0.73 8.13; Ta 1.59 1.98 8.17; Ta -1.23 2.52 8.13; Ta 0.65 -2.91 8.10; Si -3.89 -2.22 -7.39; Ta -3.11 0.36 8.11; Ta -2.17 -2.36 8.10; N 5.65 0.35 6.64; Si -0.11 -0.06 -8.89; N -5.61 2.52 6.66; Ta 4.40 1.44 8.11; Ta 0.64 4.68 8.11; Si -5.78 1.03 -7.37; Ta -4.05 3.06 8.12; Si 1.72 3.21 -8.89; Si 3.63 -0.01 -8.90; Si 1.74 -3.29 -8.89; Si -2.00 3.23 -8.89; N 0.98 -1.30 9.55; Si -2.01 -3.29 -8.90; Si -3.89 -0.04 -8.90; N 0.03 1.43 9.62; N -1.84 -0.74 9.53; Ta 5.34 -1.28 8.09; Co 1.75 1.05 -9.70; Co -1.98 1.04 -9.67; Co -0.13 -2.21 -9.71; N 2.84 0.90 9.61; Ta -5.93 0.89 8.12; N -2.79 1.99 9.57; N -0.93 -3.47 9.52; N 1.89 3.60 9.61; N 3.77 -1.82 9.56; N -0.95 4.14 9.54; Co 3.63 -2.17 -9.67; N -4.67 -0.17 9.55; Si 1.74 -1.11 -10.47; Si 7.38 -2.21 -7.39; Si -0.12 2.15 -10.47; Co -3.88 -2.20 -9.71; Si -2.00 -1.11 -10.48; Ta -0.28 -0.24 11.03; N 5.65 0.36 9.51; Si -3.89 2.13 -10.26; Si 3.62 2.13 -10.47; Co -5.81 1.03 -9.68; Ta 2.48 -0.74 11.06; Si -0.14 -4.38 -10.48; N -5.61 2.50 9.56; Ta 0.61 -2.98 10.97; Ta -3.03 0.35 10.97; Ta -1.21 2.56 11.06; Ta -2.17 -2.37 11.02; Ta 1.59 1.97 11.27; Si 5.50 -1.10 -10.48; Ta 4.44 1.46 11.02; Ta 0.61 4.70 11.02; Si -1.98 1.07 -11.92; Si 1.75 1.07 -11.96; Si -0.09 -2.19 -11.95; Ta -4.05 3.06 11.11; Ta 5.30 -1.22 10.96; Co 7.38 -2.19 -9.71; Ta -5.90 0.85 11.05; Si 3.62 -2.16 -11.93; Si -3.91 -2.15 -11.96; Co 1.66 -1.09 -12.89; Co -0.08 2.23 -12.89; Co -2.00 -1.10 -12.95; Si -0.33 1.03 13.18; Co -3.89 2.15 -12.46; Si -5.79 1.05 -11.93; Si 1.74 -2.40 13.15; Co 3.66 2.07 -12.90; Si -2.01 -3.27 -13.05; Si 3.37 0.81 13.18; Co -0.15 -4.36 -12.97; Si -4.10 1.06 13.15; Si 1.71 4.12 13.17; Si -2.29 4.03 13.15; Co 5.51 -1.09 -12.97; Si 7.36 -2.22 -11.96"}, "run_times": ["relaxations with the learned potential PET-MAD, which propose the guest's sites, 3 runs (96 to 189 atoms): 45 to 571 s each on 16 vCPUs (AMD EPYC, Intel Xeon).", "r²SCAN relaxation, 10 runs (96 to 189 atoms): 68 to 1,837 s each on 8 vCPUs (AMD EPYC, Intel Xeon).", "r²SCAN single point, with a search for lower electronic states, in the DFT code, 2 runs (96 atoms): 477 to 519 s each on 8 vCPUs (AMD EPYC).", "PBEsol stresses of the perfect crystal, for its lattice, in the DFT code (3 atoms): 6 s on 16 vCPUs (AMD EPYC).", "PBEsol single point, with a search for lower electronic states, in the DFT code, 2 runs (96 atoms): 275 to 788 s each on 8 vCPUs (AMD EPYC, Intel Xeon).", "RPBE stresses of the perfect crystal, for its lattice, in the DFT code (3 atoms): 6 s on 16 vCPUs (AMD EPYC).", "RPBE single point, with a search for lower electronic states, in the DFT code, 2 runs (96 atoms): 225 to 495 s each on 8 vCPUs (AMD EPYC, Intel Xeon).", "r²SCAN single point, with a search for lower electronic states, in the DFT code, 2 runs (189 atoms): 69 to 684 s each on one H200.", "r²SCAN single point, with a search for lower electronic states, in the DFT code, 6 runs (189 atoms): 1,533 to 5,255 s each on 16 vCPUs (AMD EPYC, Intel Xeon).", "PBEsol single point, with a search for lower electronic states, in the DFT code, 3 runs (189 atoms): 38 to 47 s each on one H100.", "PBEsol single point, with a search for lower electronic states, in the DFT code, 2 runs (189 atoms): 41 to 43 s each on one H200.", "RPBE single point, with a search for lower electronic states, in the DFT code, 3 runs (189 atoms): 33 to 57 s each on one H100.", "RPBE single point, with a search for lower electronic states, in the DFT code, 2 runs (189 atoms): 30 to 46 s each on one H200.", "r²SCAN relaxation (189 atoms): 21 s on one H200.", "r²SCAN relaxation, 5 runs (189 atoms): 16 to 22 s each on one H100.", "r²SCAN single point, with a search for lower electronic states, in the DFT code, 2 runs (189 atoms): 149 to 552 s each on one H100."]}